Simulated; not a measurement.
{"material": "amorphous Ge₂Y₂O₇ on Si", "family": "amorphous insulators on silicon, germanium and other cubic channels", "design": {"channel": "Si", "host": "Ge", "guest": "Y", "share": 0.5, "nitrogen": 0}, "what": "one periodic stack of amorphous Ge₂Y₂O₇ and Si(001), with two interfaces", "formula": "Y22Ge22O93Si88", "method": "A stack is periodic, with two abrupt interfaces on Si(001), and has no native oxide, interlayer, hydrogen or fixed charge. The insulator has just enough extra anions to take the electrons of the faces' cut bonds. The insulator was melted and quenched between the faces by the learned potential PET-MAD, with every mass set to 25 u, under restraints that keep the channel whole, its back bonds free of anions, the anions apart and the film unpolarised. Then r²SCAN relaxed it for up to about eight steps at one k-point, with the channel's inner planes held, and lined up the two sides by the potentials at their atoms. The insulator's edges are medians over 6 cells of the glass alone, which PET-MAD quenched and r²SCAN relaxed. They are from PBE0 with 1/ε∞ of exact exchange, in one snapshot of PET-MAD's zero-point and 300 K vibrations. The channel's edges are HSE06's at r²SCAN's lattice, with the valence edge raised as spin–orbit coupling raises r²SCAN's. The code is our DFT code, but for the channel's lattice and spin–orbit shift and the glass's ε∞, which are VASP's.", "check_against_measurements": {"summary": "This method failed its check, against internal photoemission from one group on 12 channels and photoemission from seven groups on silicon. Between channels, a change in the insulator's conduction edge over the channel's valence edge was 0.68 eV off (root mean square), where 0.5 was allowed and predicting no change gives 0.70. A change of insulator was 0.69 eV off for electrons, against 0.64, and 0.87 for holes, against 0.92. Without silica, both were about twice as far off as predicting no change. Against internal photoemission, the conduction edges of insulators other than silica lay 0.5 eV too low on silicon, on average, and 0.5 eV too high on germanium. Barriers for holes were 0.7 eV too high on average, and Al₂O₃'s and HfO₂'s on silicon 0.9 to 2.3 eV too high. Nine of the alloy channels weren't compared, SiGe among them. The channel's gap, which the barrier for electrons subtracts, is unchecked, as are the density, the permittivity and the bonds.", "properties": {}}, "caveats": ["The potential feels no long-range field, and it sets where the ions near the interface end up, and so the interface's dipole. Melting eight pairs again in r²SCAN moved their mean barriers by up to 0.7 eV, and the standard errors leave that out.", "A stack has a gap if r²SCAN gives it over 0.3 eV at its one k-point. The others are averaged in, and the mean is unsound if they are the majority.", "By our own rule, a cell is partly crystallised if its cations' strongest Bragg peak is over half a perfect crystal's. Glassy ones have 0.15 to 0.4 of it, and some lie between.", "The hybrid's gaps of these glasses can miss those of real films by about 2 eV either way. Silica's is 9.9 eV against a measured 8.9 (Afanas'ev and Stesmans, 2000)."], "against_photoemission": "This very pair wasn't compared. In the check's Y₂O₃ on Si, the insulator's conduction edge over the channel's valence edge is 0.13 eV below the median of 2 series of measurements (whose values span 0.4 eV), and the barrier for holes is 0.14 eV below the median of 2 series of measurements (whose values span 0.8 eV). This design may miss by another amount.", "this_stack": {"electron_barrier_ev": null, "hole_barrier_ev": null, "r2scan_gap_at_one_k_point_ev": 0.066}, "mean_of_all_stacks": {"electron_barrier_ev": null, "hole_barrier_ev": null, "percent_with_a_gap": 40.0}, "partly_crystallised": false, "strongest_bragg_peak_of_the_cations": 0.29, "mean_atom_of_the_channel_faces": {"bonds_to_insulator_anions": 2.062, "bonds_to_insulator_cations": 0.0, "bonds_along_the_face": 0.0, "share_with_under_four_bonds": 0.0}, "largest_force_left_ev_angstrom": 0.1, "quench_ps": 14.1, "structure_from_learned_potential": {"lattice_angstrom": [[10.88, 0.0, 0.0], [0.0, 10.88, 0.0], [0.0, 0.0, 32.339]], "sites_fractional": [["Si", 0.9825, 0.9824, 0.422], ["Si", 0.2785, 0.2694, 0.4223], ["Si", 0.0318, 0.5158, 0.4249], ["Si", 0.2293, 0.7352, 0.42], ["Si", 0.5212, 0.0355, 0.4239], ["Si", 0.7385, 0.2334, 0.4205], ["Si", 0.4994, 0.4654, 0.4255], ["Si", 0.7847, 0.7631, 0.4248], ["Si", 0.1324, 0.3746, 0.3799], ["Si", 0.3819, 0.1301, 0.377], ["Si", 0.124, 0.8768, 0.3777], ["Si", 0.3855, 0.6218, 0.384], ["Si", 0.6289, 0.3701, 0.3764], ["Si", 0.8753, 0.1207, 0.3779], ["Si", 0.628, 0.8747, 0.3847], ["Si", 0.8844, 0.6218, 0.3798], ["Si", 0.0019, 0.2509, 0.3379], ["Si", 0.2521, 0.0024, 0.3372], ["Si", 0.0012, 0.7495, 0.336], ["Si", 0.2555, 0.5037, 0.3382], ["Si", 0.5023, 0.252, 0.3344], ["Si", 0.747, 0.9964, 0.3375], ["Si", 0.5026, 0.7515, 0.3399], ["Si", 0.7533, 0.5019, 0.3374], ["Si", 0.125, 0.125, 0.2944], ["Si", 0.375, 0.375, 0.2944], ["Si", 0.125, 0.625, 0.2944], ["Si", 0.375, 0.875, 0.2944], ["Si", 0.625, 0.125, 0.2944], ["Si", 0.875, 0.375, 0.2944], ["Si", 0.625, 0.625, 0.2944], ["Si", 0.875, 0.875, 0.2944], ["Si", 0.0, 0.0, 0.2523], ["Si", 0.25, 0.25, 0.2523], ["Si", 0.0, 0.5, 0.2523], ["Si", 0.25, 0.75, 0.2523], ["Si", 0.5, 0.0, 0.2523], ["Si", 0.75, 0.25, 0.2523], ["Si", 0.5, 0.5, 0.2523], ["Si", 0.75, 0.75, 0.2523], ["Si", 0.125, 0.375, 0.2103], ["Si", 0.375, 0.125, 0.2103], ["Si", 0.125, 0.875, 0.2103], ["Si", 0.375, 0.625, 0.2103], ["Si", 0.625, 0.375, 0.2103], ["Si", 0.875, 0.125, 0.2103], ["Si", 0.625, 0.875, 0.2103], ["Si", 0.875, 0.625, 0.2103], ["Si", 0.0, 0.25, 0.1682], ["Si", 0.25, 0.0, 0.1682], ["Si", 0.0, 0.75, 0.1682], ["Si", 0.25, 0.5, 0.1682], ["Si", 0.5, 0.25, 0.1682], ["Si", 0.75, 0.0, 0.1682], ["Si", 0.5, 0.75, 0.1682], ["Si", 0.75, 0.5, 0.1682], ["Si", 0.125, 0.125, 0.1262], ["Si", 0.375, 0.375, 0.1262], ["Si", 0.125, 0.625, 0.1262], ["Si", 0.375, 0.875, 0.1262], ["Si", 0.625, 0.125, 0.1262], ["Si", 0.875, 0.375, 0.1262], ["Si", 0.625, 0.625, 0.1262], ["Si", 0.875, 0.875, 0.1262], ["Si", 0.0024, 0.9972, 0.0828], ["Si", 0.2482, 0.2505, 0.0825], ["Si", 0.9967, 0.5011, 0.082], ["Si", 0.2446, 0.7512, 0.0841], ["Si", 0.5008, 0.0034, 0.0817], ["Si", 0.7499, 0.2482, 0.0822], ["Si", 0.4962, 0.5036, 0.0853], ["Si", 0.7423, 0.7562, 0.0846], ["Si", 0.1221, 0.3745, 0.0387], ["Si", 0.3686, 0.1213, 0.0388], ["Si", 0.1231, 0.8686, 0.0384], ["Si", 0.3686, 0.6257, 0.0436], ["Si", 0.612, 0.3743, 0.044], ["Si", 0.8801, 0.1216, 0.0398], ["Si", 0.6288, 0.8809, 0.0383], ["Si", 0.8581, 0.6269, 0.0435], ["Si", 0.0355, 0.2124, 0.998], ["Si", 0.2591, 0.9802, 0.9939], ["Si", 0.9651, 0.7618, 0.0004], ["Si", 0.2631, 0.4906, 0.9973], ["Si", 0.4663, 0.2795, 0.9996], ["Si", 0.7782, 0.9854, 0.9928], ["Si", 0.4774, 0.765, 0.0024], ["Si", 0.7515, 0.4791, 0.0019], ["O", 0.4354, 0.0132, 0.4626], ["Y", 0.4828, 0.7391, 0.7559], ["O", 0.8802, 0.8757, 0.9834], ["O", 0.6438, 0.268, 0.5612], ["O", 0.1424, 0.5365, 0.7003], ["O", 0.5291, 0.5886, 0.8068], ["O", 0.9969, 0.3438, 0.6602], ["Ge", 0.1366, 0.3836, 0.7335], ["O", 0.9309, 0.8195, 0.6975], ["Ge", 0.366, 0.8936, 0.5911], ["O", 0.6927, 0.4254, 0.7086], ["O", 0.3038, 0.0823, 0.6743], ["O", 0.0228, 0.9984, 0.6346], ["O", 0.5277, 0.8988, 0.6789], ["O", 0.2206, 0.5539, 0.9533], ["Y", 0.6152, 0.1536, 0.9075], ["O", 0.7376, 0.0514, 0.9514], ["O", 0.2196, 0.2086, 0.4627], ["O", 0.9994, 0.6674, 0.9634], ["O", 0.3492, 0.1417, 0.558], ["Y", 0.3531, 0.5265, 0.6538], ["O", 0.5934, 0.892, 0.8032], ["O", 0.0931, 0.9935, 0.8656], ["Ge", 0.8037, 0.228, 0.5597], ["O", 0.4278, 0.6906, 0.6309], ["O", 0.4604, 0.4018, 0.605], ["Y", 0.0438, 0.3832, 0.834], ["O", 0.7374, 0.7103, 0.9082], ["O", 0.9165, 0.6746, 0.7572], ["O", 0.7964, 0.2485, 0.7977], ["O", 0.885, 0.8223, 0.6027], ["O", 0.2297, 0.6168, 0.5247], ["O", 0.0463, 0.2272, 0.7874], ["O", 0.0203, 0.4833, 0.9], ["O", 0.107, 0.8643, 0.5275], ["Ge", 0.901, 0.6348, 0.8097], ["O", 0.8533, 0.1842, 0.6084], ["Y", 0.0021, 0.2379, 0.4923], ["Ge", 0.3412, 0.2118, 0.8483], ["O", 0.9203, 0.5866, 0.6517], ["Ge", 0.1494, 0.8443, 0.8569], ["O", 0.1291, 0.629, 0.432], ["O", 0.8576, 0.1073, 0.5278], ["O", 0.6714, 0.7418, 0.7369], ["Y", 0.7749, 0.5017, 0.4955], ["Ge", 0.6082, 0.4149, 0.5834], ["O", 0.1126, 0.7336, 0.8931], ["O", 0.0004, 0.2455, 0.9501], ["Y", 0.4212, 0.2086, 0.6334], ["O", 0.8253, 0.7675, 0.8266], ["Y", 0.6688, 0.8519, 0.8671], ["O", 0.53, 0.232, 0.9591], ["Ge", 0.8535, 0.1316, 0.8354], ["O", 0.426, 0.3475, 0.6846], ["Y", 0.6466, 0.3941, 0.827], ["O", 0.3816, 0.3736, 0.4339], ["Ge", 0.905, 0.8951, 0.6508], ["O", 0.2644, 0.8043, 0.6934], ["O", 0.9656, 0.4136, 0.7496], ["O", 0.7302, 0.0536, 0.8572], ["Y", 0.1058, 0.7611, 0.7325], ["O", 0.5253, 0.6756, 0.9657], ["O", 0.3786, 0.8716, 0.9911], ["O", 0.7712, 0.9814, 0.6586], ["O", 0.6849, 0.7054, 0.6479], ["O", 0.3148, 0.1205, 0.8048], ["O", 0.0408, 0.0494, 0.4611], ["Ge", 0.4613, 0.6065, 0.8551], ["O", 0.9023, 0.1793, 0.7117], ["Y", 0.7804, 0.8771, 0.7679], ["Ge", 0.2212, 0.5832, 0.8045], ["O", 0.539, 0.3231, 0.7678], ["O", 0.311, 0.8677, 0.8614], ["O", 0.8122, 0.2983, 0.4571], ["Y", 0.1252, 0.1375, 0.9108], ["O", 0.2469, 0.9642, 0.941], ["O", 0.5873, 0.486, 0.4632], ["Ge", 0.2295, 0.7687, 0.5159], ["O", 0.3631, 0.3831, 0.986], ["O", 0.5013, 0.2337, 0.8459], ["Y", 0.5161, 0.0749, 0.7836], ["O", 0.1424, 0.1075, 0.9851], ["Ge", 0.2097, 0.219, 0.5669], ["O", 0.5353, 0.8827, 0.5941], ["Ge", 0.6387, 0.0185, 0.6851], ["O", 0.1096, 0.1095, 0.5438], ["Y", 0.7987, 0.6285, 0.5953], ["O", 0.0629, 0.5934, 0.8216], ["O", 0.2598, 0.8108, 0.4625], ["O", 0.9056, 0.6026, 0.5418], ["Y", 0.2679, 0.0344, 0.498], ["O", 0.5507, 0.5043, 0.8873], ["O", 0.6335, 0.1322, 0.4343], ["Ge", 0.9126, 0.2599, 0.7575], ["O", 0.9561, 0.2154, 0.8679], ["Ge", 0.2948, 0.9556, 0.7074], ["O", 0.1576, 0.5215, 0.6154], ["O", 0.4004, 0.9467, 0.7486], ["O", 0.3318, 0.1182, 0.894], ["Ge", 0.366, 0.9575, 0.9025], ["O", 0.6652, 0.0357, 0.738], ["O", 0.6538, 0.5365, 0.5517], ["O", 0.8856, 0.3521, 0.5375], ["Ge", 0.5318, 0.4097, 0.7219], ["O", 0.8822, 0.8758, 0.4342], ["O", 0.2758, 0.6821, 0.7683], ["Y", 0.8617, 0.3736, 0.9238], ["O", 0.2071, 0.2899, 0.8634], ["O", 0.723, 0.3068, 0.8826], ["O", 0.4709, 0.5622, 0.7152], ["Ge", 0.5521, 0.7882, 0.6383], ["Ge", 0.0506, 0.4938, 0.6545], ["O", 0.1143, 0.8349, 0.8038], ["O", 0.1542, 0.3367, 0.5358], ["O", 0.9105, 0.0263, 0.7985], ["Ge", 0.6161, 0.6218, 0.9239], ["Y", 0.095, 0.1535, 0.6697], ["O", 0.7045, 0.5071, 0.9539], ["O", 0.6018, 0.161, 0.6632], ["O", 0.5231, 0.9654, 0.9039], ["O", 0.7235, 0.4364, 0.6216], ["O", 0.1414, 0.9906, 0.7283], ["Y", 0.9734, 0.9713, 0.5623], ["O", 0.3528, 0.8611, 0.5353], ["O", 0.8382, 0.495, 0.8258], ["O", 0.9971, 0.4595, 0.4695], ["O", 0.8574, 0.381, 0.9919], ["Y", 0.0784, 0.5142, 0.547], ["Y", 0.1217, 0.0428, 0.7937], ["O", 0.2123, 0.2425, 0.6207], ["O", 0.3019, 0.5744, 0.8517], ["O", 0.5048, 0.7306, 0.8849], ["Y", 0.7864, 0.2843, 0.6614], ["Ge", 0.0923, 0.6059, 0.9248], ["O", 0.7583, 0.6825, 0.4641], ["Y", 0.7813, 0.6152, 0.7038], ["O", 0.2022, 0.4329, 0.7851]]}, "structure_after_r2scan": {"lattice_angstrom": [[10.88, 0.0, 0.0], [0.0, 10.88, 0.0], [0.0, 0.0, 32.339]], "sites_fractional": [["Si", 0.9834, 0.9819, 0.4227], ["Si", 0.2776, 0.273, 0.4221], ["Si", 0.0317, 0.5163, 0.4251], ["Si", 0.2296, 0.7341, 0.4217], ["Si", 0.5187, 0.0363, 0.4237], ["Si", 0.7365, 0.2325, 0.4218], ["Si", 0.4993, 0.4661, 0.4256], ["Si", 0.7857, 0.7631, 0.4259], ["Si", 0.1317, 0.3768, 0.3788], ["Si", 0.3792, 0.132, 0.3765], ["Si", 0.1258, 0.8766, 0.3781], ["Si", 0.3855, 0.6228, 0.3838], ["Si", 0.6301, 0.3698, 0.3763], ["Si", 0.8762, 0.1222, 0.3784], ["Si", 0.6281, 0.8751, 0.3844], ["Si", 0.8839, 0.6214, 0.3797], ["Si", 0.0017, 0.2511, 0.3379], ["Si", 0.252, 0.0022, 0.3371], ["Si", 0.0016, 0.7498, 0.3367], ["Si", 0.2563, 0.5049, 0.3382], ["Si", 0.5025, 0.2523, 0.3348], ["Si", 0.7479, 0.9972, 0.3381], ["Si", 0.5031, 0.7518, 0.3398], ["Si", 0.7534, 0.5019, 0.3374], ["Si", 0.125, 0.125, 0.2944], ["Si", 0.375, 0.375, 0.2944], ["Si", 0.125, 0.625, 0.2944], ["Si", 0.375, 0.875, 0.2944], ["Si", 0.625, 0.125, 0.2944], ["Si", 0.875, 0.375, 0.2944], ["Si", 0.625, 0.625, 0.2944], ["Si", 0.875, 0.875, 0.2944], ["Si", 0.0, 0.0, 0.2523], ["Si", 0.25, 0.25, 0.2523], ["Si", 0.0, 0.5, 0.2523], ["Si", 0.25, 0.75, 0.2523], ["Si", 0.5, 0.0, 0.2523], ["Si", 0.75, 0.25, 0.2523], ["Si", 0.5, 0.5, 0.2523], ["Si", 0.75, 0.75, 0.2523], ["Si", 0.125, 0.375, 0.2103], ["Si", 0.375, 0.125, 0.2103], ["Si", 0.125, 0.875, 0.2103], ["Si", 0.375, 0.625, 0.2103], ["Si", 0.625, 0.375, 0.2103], ["Si", 0.875, 0.125, 0.2103], ["Si", 0.625, 0.875, 0.2103], ["Si", 0.875, 0.625, 0.2103], ["Si", 0.0, 0.25, 0.1682], ["Si", 0.25, 0.0, 0.1682], ["Si", 0.0, 0.75, 0.1682], ["Si", 0.25, 0.5, 0.1682], ["Si", 0.5, 0.25, 0.1682], ["Si", 0.75, 0.0, 0.1682], ["Si", 0.5, 0.75, 0.1682], ["Si", 0.75, 0.5, 0.1682], ["Si", 0.125, 0.125, 0.1262], ["Si", 0.375, 0.375, 0.1262], ["Si", 0.125, 0.625, 0.1262], ["Si", 0.375, 0.875, 0.1262], ["Si", 0.625, 0.125, 0.1262], ["Si", 0.875, 0.375, 0.1262], ["Si", 0.625, 0.625, 0.1262], ["Si", 0.875, 0.875, 0.1262], ["Si", 0.0005, 0.9985, 0.0827], ["Si", 0.2469, 0.252, 0.0829], ["Si", 0.9964, 0.5012, 0.0826], ["Si", 0.244, 0.7521, 0.0844], ["Si", 0.5007, 0.0036, 0.0821], ["Si", 0.7496, 0.2482, 0.0826], ["Si", 0.4959, 0.504, 0.0857], ["Si", 0.7416, 0.7571, 0.0847], ["Si", 0.1205, 0.3759, 0.0392], ["Si", 0.3679, 0.1226, 0.0404], ["Si", 0.1214, 0.8693, 0.0394], ["Si", 0.3672, 0.6251, 0.0447], ["Si", 0.6122, 0.374, 0.0451], ["Si", 0.8764, 0.1219, 0.0397], ["Si", 0.6278, 0.8817, 0.0387], ["Si", 0.858, 0.6258, 0.0448], ["Si", 0.0338, 0.2133, 0.9991], ["Si", 0.2571, 0.9829, 0.9951], ["Si", 0.9649, 0.7599, 0.0018], ["Si", 0.2644, 0.4901, 0.9983], ["Si", 0.4668, 0.2791, 0.0013], ["Si", 0.7768, 0.9829, 0.9927], ["Si", 0.4748, 0.7659, 0.004], ["Si", 0.752, 0.4789, 0.0035], ["O", 0.4276, 0.0101, 0.4604], ["Y", 0.4882, 0.739, 0.7565], ["O", 0.8791, 0.8726, 0.985], ["O", 0.6454, 0.2675, 0.5583], ["O", 0.1422, 0.5404, 0.7012], ["O", 0.5331, 0.5951, 0.8088], ["O", 0.0125, 0.339, 0.6585], ["Ge", 0.1426, 0.3884, 0.7345], ["O", 0.9538, 0.7919, 0.6902], ["Ge", 0.3995, 0.9332, 0.5856], ["O", 0.7035, 0.4365, 0.7081], ["O", 0.3079, 0.0898, 0.6799], ["O", 0.0297, 0.9963, 0.6339], ["O", 0.5382, 0.9078, 0.677], ["O", 0.2233, 0.5547, 0.9545], ["Y", 0.6151, 0.1599, 0.9078], ["O", 0.7375, 0.0438, 0.95], ["O", 0.2123, 0.2126, 0.4612], ["O", 0.9998, 0.6618, 0.966], ["O", 0.3488, 0.1361, 0.5471], ["Y", 0.3637, 0.5324, 0.6536], ["O", 0.5976, 0.8894, 0.8071], ["O", 0.0932, 0.9956, 0.8677], ["Ge", 0.8045, 0.2261, 0.5594], ["O", 0.4424, 0.6919, 0.6321], ["O", 0.4621, 0.3973, 0.6052], ["Y", 0.0441, 0.3867, 0.8343], ["O", 0.7386, 0.7154, 0.9136], ["O", 0.9207, 0.6883, 0.76], ["O", 0.8031, 0.2565, 0.7985], ["O", 0.8833, 0.8263, 0.6007], ["O", 0.2339, 0.6218, 0.529], ["O", 0.0507, 0.2297, 0.7878], ["O", 0.0237, 0.4851, 0.9011], ["O", 0.1193, 0.8724, 0.5289], ["Ge", 0.9069, 0.6427, 0.8122], ["O", 0.8507, 0.1808, 0.6084], ["Y", 0.0032, 0.2413, 0.4927], ["Ge", 0.3416, 0.2167, 0.849], ["O", 0.9189, 0.5693, 0.6484], ["Ge", 0.1493, 0.8464, 0.8591], ["O", 0.1291, 0.6282, 0.4329], ["O", 0.8575, 0.1073, 0.5267], ["O", 0.6783, 0.7474, 0.7379], ["Y", 0.7777, 0.5007, 0.4959], ["Ge", 0.6073, 0.4115, 0.5818], ["O", 0.1102, 0.7412, 0.8972], ["O", 0.0004, 0.2465, 0.9511], ["Y", 0.4304, 0.2133, 0.6407], ["O", 0.8303, 0.7728, 0.8311], ["Y", 0.6755, 0.8572, 0.8719], ["O", 0.5323, 0.229, 0.9615], ["Ge", 0.8543, 0.1377, 0.8356], ["O", 0.4389, 0.3541, 0.687], ["Y", 0.6503, 0.4022, 0.8279], ["O", 0.383, 0.3735, 0.4344], ["Ge", 0.9151, 0.8888, 0.6495], ["O", 0.2752, 0.8061, 0.6939], ["O", 0.972, 0.4184, 0.7499], ["O", 0.7276, 0.0618, 0.8562], ["Y", 0.1142, 0.7609, 0.7324], ["O", 0.5199, 0.6751, 0.9673], ["O", 0.3754, 0.873, 0.9935], ["O", 0.7956, 0.9763, 0.6708], ["O", 0.6966, 0.7128, 0.6486], ["O", 0.316, 0.1209, 0.8066], ["O", 0.0429, 0.0453, 0.4623], ["Ge", 0.4642, 0.6139, 0.8568], ["O", 0.9063, 0.1853, 0.7122], ["Y", 0.7792, 0.8807, 0.7725], ["Ge", 0.2244, 0.5873, 0.8061], ["O", 0.5507, 0.3426, 0.7699], ["O", 0.311, 0.8692, 0.8639], ["O", 0.8091, 0.2982, 0.4583], ["Y", 0.126, 0.1426, 0.911], ["O", 0.2487, 0.9702, 0.9426], ["O", 0.5899, 0.4887, 0.4623], ["Ge", 0.2406, 0.7726, 0.519], ["O", 0.3647, 0.3831, 0.9875], ["O", 0.5013, 0.2402, 0.8472], ["Y", 0.5186, 0.0667, 0.7884], ["O", 0.1421, 0.1088, 0.9875], ["Ge", 0.2197, 0.218, 0.5639], ["O", 0.5592, 0.8801, 0.5911], ["Ge", 0.6519, 0.021, 0.6878], ["O", 0.1055, 0.1174, 0.5433], ["Y", 0.7959, 0.6267, 0.5944], ["O", 0.067, 0.5976, 0.824], ["O", 0.2621, 0.8069, 0.4642], ["O", 0.9079, 0.6005, 0.5421], ["Y", 0.255, 0.0316, 0.4946], ["O", 0.5514, 0.5101, 0.8892], ["O", 0.6303, 0.1323, 0.4346], ["Ge", 0.9181, 0.265, 0.7578], ["O", 0.9568, 0.2191, 0.8687], ["Ge", 0.2998, 0.9562, 0.7098], ["O", 0.1674, 0.5225, 0.6166], ["O", 0.4061, 0.9444, 0.7507], ["O", 0.3324, 0.1227, 0.8947], ["Ge", 0.3665, 0.9629, 0.9037], ["O", 0.6626, 0.0383, 0.7415], ["O", 0.6525, 0.5352, 0.5507], ["O", 0.8896, 0.3511, 0.5387], ["Ge", 0.5452, 0.4219, 0.7232], ["O", 0.8821, 0.8763, 0.4341], ["O", 0.2807, 0.6835, 0.7693], ["Y", 0.8645, 0.3777, 0.9249], ["O", 0.2073, 0.2939, 0.8643], ["O", 0.7253, 0.312, 0.8841], ["O", 0.4775, 0.57, 0.7159], ["Ge", 0.5626, 0.7937, 0.6377], ["Ge", 0.0579, 0.4929, 0.6547], ["O", 0.1174, 0.8356, 0.8063], ["O", 0.1618, 0.3416, 0.5359], ["O", 0.913, 0.0297, 0.8001], ["Ge", 0.6162, 0.6241, 0.9263], ["Y", 0.1025, 0.1526, 0.6683], ["O", 0.7028, 0.5077, 0.956], ["O", 0.618, 0.1622, 0.6644], ["O", 0.5232, 0.9716, 0.9049], ["O", 0.7211, 0.4334, 0.62], ["O", 0.1445, 0.9834, 0.7305], ["Y", 0.9743, 0.9744, 0.5615], ["O", 0.3646, 0.8672, 0.5352], ["O", 0.8423, 0.5021, 0.827], ["O", 0.9949, 0.4581, 0.4689], ["O", 0.8581, 0.3808, 0.9935], ["Y", 0.0828, 0.5157, 0.5494], ["Y", 0.1227, 0.0432, 0.7951], ["O", 0.2282, 0.229, 0.618], ["O", 0.3049, 0.5821, 0.8534], ["O", 0.5101, 0.7363, 0.8869], ["Y", 0.7977, 0.2931, 0.6611], ["Ge", 0.0942, 0.6074, 0.9262], ["O", 0.7621, 0.6836, 0.4655], ["Y", 0.7961, 0.6277, 0.7039], ["O", 0.2048, 0.4369, 0.7867]]}, "definitions": "The barrier for holes is the channel's valence edge less the insulator's, and that for electrons is the insulator's conduction edge less the channel's. By our own rule, the glass's valence edge passes over one filled level for every 20 anions, which in oxides usually puts it 0.2 to 0.7 eV under the highest, and with nitrogen can put it further. Its conduction edge passes over up to as many empty levels that are spread over fewer than ten atoms.", "notes_on_the_results": {"why_null": "Most of this design's stacks have no gap, so charge can cross their interfaces and pin the line-up. The mean barriers are left null, as are those of each stack with no gap."}, "run_times": ["r²SCAN and HSE06 on the channel's crystal in our DFT code (8 atoms): 26 s on 16 vCPUs (Intel Xeon).", "melt, quench and vibrations of the glass with PET-MAD, 6 runs (110 atoms): 1,279 to 2,156 s each on 4 vCPUs (AMD EPYC, Intel Xeon).", "r²SCAN relaxation of the glass in our DFT code, 6 runs (110 atoms): 194 to 451 s each on 16 vCPUs (AMD EPYC, Intel Xeon).", "levels of the glass in our DFT code, once with HSE06 and twice with dielectric-dependent PBE0, 6 runs (110 atoms): 304 to 824 s each on 16 vCPUs (AMD EPYC, Intel Xeon).", "melt and quench of the insulator on the channel with PET-MAD, 10 runs (225 atoms): 1,049 to 1,300 s each on 16 vCPUs (AMD EPYC).", "r²SCAN relaxation of the stack in our DFT code, 10 runs (225 atoms): 110 to 532 s each on 16 vCPUs (AMD EPYC, Intel Xeon)."]}